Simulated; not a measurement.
{"formula": "Ti3VC2", "space_group": "Imma", "property": "Bader charges", "method": {"name": "r²SCAN, with Bader's analysis of the density", "program": "our DFT code", "known_error": "In our tests on over 100 crystals, our DFT code's and VASP's mean charges of an element differed by 0.01 e in the median, and by about 0.3 e at most, in perchlorates, where our DFT code's match a calculation with all the electrons."}, "notes": ["Sites are numbered by element in the order of the structure's list, and are given only where an element's atoms differ by 0.05 e or more.", "A Bader charge is not an oxidation state: in a salt it's usually smaller, and in an alloy it also counts how the atoms share the space.", "Our own script averages the atoms' charges, and gives any maximum of the density on a bond between two like atoms of a non-metal or metalloid to those atoms.", "Electrons between the atoms, as in an electride, count as an atom's unless the density has a maximum there."], "caution": "The crystal's structure or ground state is in some doubt; see the notes after the results.", "values": {"mean_charges_e": {"Ti": 1.25, "V": 0.87, "C": -2.31}, "charges_of_unlike_sites_e": {"Ti1": 1.17, "Ti2": 1.29}, "mean_basin_volumes_Å3": {"Ti": 11.5, "V": 12.8, "C": 14.1}}, "structure": {"cell": {"a": 6.159, "b": 7.133, "c": 6.87}, "sites": [["Ti", "4e", 0, 0.25, 0.0434], ["Ti", "8g", 0.25, 0.5468, 0.25], ["V", "4e", 0, 0.25, 0.4451], ["C", "4c", 0.25, 0.25, 0.25], ["C", "4e", 0, 0.25, 0.7387]], "relaxed_in": "r²SCAN", "starting_structure": "a calculated one from the Alexandria database"}, "ground_state": {"method": "r²SCAN", "program": "our DFT code", "energy_above_hull_meV_per_atom": 66, "magnetic_order": "antiferromagnetic"}, "notes_on_the_results": {"notes": ["The remaining notes are on the crystal's structure and ground state.", "Only some starts reach its moments, and DFT often gives such a metal moments that the real one lacks, so this one's may not be real."]}, "run_times": {"this_property": ["Our DFT code, r²SCAN single point with Bader charges (12 atoms, 9×9×9 k-mesh, spin-polarised): 72 s on 16 vCPUs (AMD EPYC)."]}}